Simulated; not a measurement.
{"formula": "Ba2Y2O5", "space_group": "C2/m", "property": "point defect", "of": {"defect": "interstitial Ba"}, "method": {"name": "r²SCAN supercell at one k-point, searched from several starting structures in PBEsol, relaxed in VASP, given its energies by single points in our DFT code, corrected for its size, and set against HSE06's band edges", "program": "VASP 6.6.1 for the supercells' structures, with our DFT code for their energies, our DFT code for the band edges and the permittivity, and pydefect 0.10.1 for the correction", "known_error": "This sort of defect wasn't checked systematically, but donors' levels deeper than 0.1 eV were 0.4 eV from measured ones on average, and anion vacancies' 0.6 eV; formation energies were 0.5 eV off for Schottky and Frenkel pairs, nearly all in halides, and a like calculation of neutral oxygen vacancies was 0.8 eV off. All those tests but the oxygen vacancies' had VASP's energies for the supercells, and not our DFT code's. The cells weren't relaxed again in our DFT code, which would usually change the energies only slightly."}, "notes": ["Charges from +2 to −2 were calculated, in a supercell of 72 atoms whose images lie 11.1 Å apart. There, at one mean-value k-point, away from Γ, VASP relaxed twelve defect structures with PBEsol, and then, with r²SCAN, the best at each charge that the defect held. A relaxation stops, often at its first step in the second functional, once it is predicted to gain under 4 meV more in the first or 8 meV in the second, and that gain is counted. One that runs out of steps may have up to 50 meV left. The size correction (after Kumagai and Oba) uses a static permittivity of 13.9 to 19.9 by axis.", "Only its likeliest places were calculated, so a lower one may have been missed. Only the nearest neighbours are listed, so longer bonds may be left out. HSE06 often makes so wide a gap too narrow, by a few tenths of an eV or, in the widest, by over 2 eV, so levels may lie further from one edge or both than is given, and one just inside the true gap may be missed. The edges' error also passes into the formation energies of charged states, and of those with a shallow or localised carrier.", "The remaining notes are on the crystal's structure and ground state.", "The gap in r²SCAN is typically 20 to 30% too narrow, by our tests."], "caution": "Some of these results are doubtful; see the notes after them.", "structure": {"cell": {"a": 12.346, "b": 4.299, "c": 7.082, "beta": 123.71}, "sites": [["Ba", "4i", 0.3702, 0, 0.0214], ["Y", "4i", 0.1125, 0, 0.4132], ["O", "2a", 0, 0, 0], ["O", "4i", 0.1133, 0, 0.7265], ["O", "4i", 0.3442, 0, 0.6188]], "relaxed_in": "r²SCAN", "starting_structure": "a calculated one from the Alexandria database"}, "values": {"host_band_gap_eV": 4.35, "stable_charges": [2, 1], "further_charges_may_be_stable": true, "transition_levels": [{"charges": "+2/+1", "above_valence_band_eV": null, "below_conduction_band_eV": null}], "formation_energy_with_fermi_level_at_valence_band_top_eV": {"+2": -3.14, "+1": null}, "formation_energy_with_fermi_level_in_mid_gap_eV": 1.21, "growth_for_these_energies": {"favours_the_defect": "most", "chemical_potentials_from_elements_at_0_K_eV": {"Ba": -0.06}, "in_equilibrium_with": ["the phases into which the crystal would decompose, in its place", "solid BaO from the Materials Project", "solid Ba₂O from our own calculations"]}, "opposite_growth": {"chemical_potentials_from_elements_at_0_K_eV": {"Ba": -4.42}, "in_equilibrium_with": ["the phases into which the crystal would decompose, in its place", "O₂ gas at 1000 K and 1 bar", "solid BaO from the Materials Project"], "adds_to_formation_energy_eV": 4.36}, "unpaired_electrons": {"+2": 0, "+1": 1}}, "ground_state": {"method": "r²SCAN", "program": "our DFT code", "energy_above_hull_meV_per_atom": 56, "magnetic_order": "none"}, "notes_on_the_results": {"notes": ["Aligned by the mean electrostatic potential, HSE06's valence-band top lies 0.74 eV below r²SCAN's, and its conduction-band bottom 0.34 eV above r²SCAN's, whose gap is 3.28 eV with the supercell's settings. Unless it is said below, a deep level stays put while those edges move, so its depth changes by that edge's shift.", "The formation energies and levels are from single points in our DFT code with r²SCAN, at the same k-point, on the structures that VASP relaxed: the perfect cell's and the defect's at charges of +2, +1, 0, −1 and −2, and also as the trapped electron distorts it. The elements' energies are our DFT code's too, as the chemical potentials are. The structures, the spins, the orbitals that decide which states count, the band masses and the relaxation that follows a capture are VASP's. So are r²SCAN's own gap and band edges above.", "It isn't known whether the defect can turn negative.", "At a charge of +2, it has 6 O at 2.57 Å and 4 Y at 3.07 Å. At a charge of +1 the defect has the localised electron. 21% of its orbital is on one Ba, with 30% in all on three more Ba, up to 4.3 Å away. The first Ba's 6 bonds to O, of 2.57 Å, change by between −0.01 and +0.07 Å.", "These energies put the crystal 56 meV per atom above its competing phases of other formulas, so it is taken as level with them, which narrows the chemical potentials' range or fixes them. From its element at 0 K, whatever else that would form, it costs 0.06 eV less.", "The following capture's numbers are only for information, and aren't settled, since the energy of one of its two charges isn't. At a charge of +1 the defect can capture a hole from the valence-band top, which frees 3.61 eV. The atoms then move, by 2.9 amu^½ Å in mass-weighted distance, and give 0.57 eV to phonons, so the emission peaks at 3.03 eV. Of that relaxation, 0.29 eV is the correction for the cell's size, mostly for the ions' polarisation beyond it. The motion and its forces are only those within the cell. By the forces that set off that motion, the phonons' mean energy is 45 meV, and so the Huang–Rhys factor is 13. That makes the band 0.38 eV wide at half its height in the cold, and 0.45 eV at 300 K. The two states' parabolas cross 4.0 eV up, which is the classical barrier to capture without light. Any error in HSE06's gap passes into these energies.", "These further numbers aren't settled. A state at a charge of 0 isn't counted, since this method can't put a further, loosely held electron on the same footing as the trapped first one. If it is counted, then by r²SCAN's own states, at +2, +1, 0, −1 and −2, without the trapped one, the metastable (+1/0) lies 0.46 eV below the conduction-band bottom, and (+2/0) lies 0.39 eV below the conduction-band bottom. A carrier in a wide orbital is counted from its band edge there, and moves with it from r²SCAN to HSE06. The energy of so spread an electron depends on the cell. At its one k-point, the perfect crystal's lowest empty level lies 0.18 eV above the conduction-band bottom.", "At a charge of +1 the electron is loosely trapped. In our tests such ones came out up to 1.1 eV deeper than in HSE06, so that charge's energy and levels aren't settled. Whether a charge more negative than +1 is stable isn't known, since that turns on an energy that this method can't give.", "These numbers aren't settled, and are only for information. With the Fermi level at the valence-band top, the formation energy came out at 0.47 eV at a charge of +1 and 4.78 eV or less at 0. A bound isn't a run's energy, but that of the next charge with a weakly bound carrier added. A localised carrier's energy is from an orbital of the distorted cell without it, and moves with its band edge from r²SCAN to HSE06. Counted from the valence-band top, the runs put the level (+2/+1) at 3.60 eV.", "O₂ is taken as no richer than at 1000 K and 1 bar, and all else is at 0 K. With the Fermi level less than 1.57 eV above the valence-band top its energy is below zero, so it would form until it had pushed the Fermi level back. No growth is in equilibrium with so unstable a crystal. Its own atoms' chemical potentials are on average 0.06 eV higher than those that are used, and one element's may be many times that, which would shift the formation energies, but not the levels.", "The remaining notes are on the crystal's structure and ground state.", "Another structure of this formula, one built by analogy in space group Pbam, lies 5 meV per atom below the crystal."]}, "run_times": {"this_property": ["Our DFT code, r²SCAN single point, 8 runs: from 7 s (9 atoms, 72 k-points) to 3.7 min (73 atoms, 1 k-point, spin-polarised, charged cell) on 4 vCPUs (Intel Xeon), summing to 8.8 min.", "Our DFT code, HSE06 single point with band energies (9 atoms, 36 k-points, bands at 3 k-points): 29 s on 16 vCPUs (AMD EPYC).", "Our DFT code, r²SCAN single point with band energies, 2 runs (9 atoms, 135 k-points): 6 s (bands at 4 k-points) and 21 s (bands at 18 k-points) on 4 vCPUs.", "Our DFT code, r²SCAN DFPT Γ-point phonons, permittivity and Born charges with their ground state (9 atoms, 72 k-points, further k-points of its own for the field's response): 19 s on 16 vCPUs (AMD EPYC).", "pydefect, finite-size charge corrections, 20 runs: 2 to 5 s each on 4 vCPUs, summing to 49 s.", "Its runs, timed or not, include those on the perfect crystal, and any on an element, but not those behind its hull of competing phases."]}}